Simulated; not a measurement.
{"formula": "Fe3Ni", "space_group": "P4/mmm", "property": "Bader charges", "method": {"name": "r²SCAN, with Bader's analysis of the density", "program": "our DFT code", "known_error": "In our tests on over 100 crystals, our DFT code's and VASP's mean charges of an element differed by 0.01 e in the median, and by about 0.3 e at most, in perchlorates, where our DFT code's match a calculation with all the electrons."}, "notes": ["Sites are numbered by element in the order of the structure's list, and are given only where an element's atoms differ by 0.05 e or more.", "A Bader charge is not an oxidation state: in a salt it's usually smaller, and in an alloy it also counts how the atoms share the space.", "Our own script averages the atoms' charges, and gives any maximum of the density on a bond between two like atoms of a non-metal or metalloid to those atoms.", "Electrons between the atoms, as in an electride, count as an atom's unless the density has a maximum there.", "The remaining notes are on the crystal's structure and ground state.", "r²SCAN puts the magnetic metals Cr, Fe and Co too low in energy beside many of their compounds, so one that has been made can seem unstable, most of all where that element is among its competing phases.", "r²SCAN can give a metal moments that are too large, or that the real one lacks, and can choose the wrong order."], "caution": "The crystal's structure or ground state is in some doubt; see the notes after the results.", "values": {"mean_charges_e": {"Fe": 0.11, "Ni": -0.34}, "charges_of_unlike_sites_e": {"Fe1": 0.02, "Fe2": 0.16}, "mean_basin_volumes_Å3": {"Fe": 11.6, "Ni": 11.6}}, "structure": {"cell": {"a": 2.498, "c": 7.431}, "sites": [["Fe", "1a", 0, 0, 0], ["Fe", "2h", 0.5, 0.5, 0.2623], ["Ni", "1b", 0, 0, 0.5]], "relaxed_in": "r²SCAN", "starting_structure": "a calculated one from the Alexandria database"}, "ground_state": {"method": "r²SCAN", "program": "our DFT code", "energy_above_hull_meV_per_atom": 42, "magnetic_order": "ferromagnetic"}, "notes_on_the_results": {"notes": ["The remaining notes are on the crystal's structure and ground state.", "Another structure of this formula, one built by analogy with a form of Fe₃Co, in space group P4/mmm too but with its atoms arranged differently, lies 18 meV per atom below the crystal."]}, "run_times": {"this_property": ["Our DFT code, r²SCAN single point with Bader charges (4 atoms, 4,332 k-points, spin-polarised): 2.2 min on 4 vCPUs (Intel Xeon)."]}}